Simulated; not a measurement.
{"series": "Exchange of tBu in Al(tBu)3 with a co-reactant, in the gas", "what_changes": "the co-reactant", "about": "These values are gathered from the members' own records, and the series may have further members that aren't given here. A pair of members is compared in the methods that have both. The methods disagree on it if two put it in opposite orders, each by more than any stated margin, and it's otherwise too close to tell if one is within that margin. Signs are counted likewise. A percentage is null where the mean size is within the margin. Agreement between methods doesn't show that they're right.", "quantities": [{"quantity": "the reaction's enthalpy at 298 K, in kJ/mol", "methods_and_checks": ["Single points, in Gaussian bases, on PBE0-D3(BJ) structures, with shared vibrational and spin–orbit terms. CCSD(T) is in a triple-zeta basis, with MP2's correction to quadruple zeta. A member may never have been made. The check that follows covers only the members that are marked as within it. On 30 measured exchange enthalpies (nearly all the mean, per ligand, of replacing all of a centre's halides, methyls or hydrides with HF or water), ωB97M-V is off by a mean of 5 kJ/mol (11%), and passes the marks that were set beforehand."], "members": [{"member": "HF, which leaves F on the centre and gives H–tBu", "note": "It's within the check.", "ωB97M-V": -220.6, "PBE0-D3(BJ)": -214.3, "r²SCAN-D4": -229.6, "ωB97M(2)": -222.2, "CCSD(T)": -221.5}, {"member": "NH3, which leaves NH2 on the centre and gives H–tBu", "ωB97M-V": -129.0, "PBE0-D3(BJ)": -125.2, "r²SCAN-D4": -135.1, "ωB97M(2)": -130.8, "CCSD(T)": -130.7}, {"member": "H2O, which leaves OH on the centre and gives H–tBu", "ωB97M-V": -170.6, "PBE0-D3(BJ)": -165.1, "r²SCAN-D4": -178.8, "ωB97M(2)": -172.7, "CCSD(T)": -172.0}], "agreement": {"margin": 4.0, "all methods": {"on_each_member's_sign": {"agree": 3, "disagree": 0}, "on_each_pair's_order": {"agree": 3, "disagree": 0}}, "PBE0-D3(BJ) against ωB97M-V": {"on_each_member's_sign": {"agree": 3, "disagree": 0}, "on_each_pair's_order": {"agree": 3, "disagree": 0}, "mean_difference": 5.2, "mean_absolute_difference_as_percent_of_the_mean_size": 3.0, "mean_absolute_difference_in_changes_between_members_as_percent_of_their_mean_size": 2.7}, "r²SCAN-D4 against ωB97M-V": {"on_each_member's_sign": {"agree": 3, "disagree": 0}, "on_each_pair's_order": {"agree": 3, "disagree": 0}, "mean_difference": -7.77, "mean_absolute_difference_as_percent_of_the_mean_size": 4.5, "mean_absolute_difference_in_changes_between_members_as_percent_of_their_mean_size": 3.2}, "ωB97M(2) against ωB97M-V": {"on_each_member's_sign": {"agree": 3, "disagree": 0}, "on_each_pair's_order": {"agree": 3, "disagree": 0}, "mean_difference": -1.83, "mean_absolute_difference_as_percent_of_the_mean_size": 1.1, "mean_absolute_difference_in_changes_between_members_as_percent_of_their_mean_size": 0.5}, "CCSD(T) against ωB97M-V": {"on_each_member's_sign": {"agree": 3, "disagree": 0}, "on_each_pair's_order": {"agree": 3, "disagree": 0}, "mean_difference": -1.33, "mean_absolute_difference_as_percent_of_the_mean_size": 0.8, "mean_absolute_difference_in_changes_between_members_as_percent_of_their_mean_size": 0.9}}}, {"quantity": "the saddle point's enthalpy over the separate reactants at 298 K, in kJ/mol", "methods_and_checks": ["Single points, in Gaussian bases, on PBE0-D3(BJ) structures, with shared vibrational and spin–orbit terms. CCSD(T) is in a triple-zeta basis, with MP2's correction to quadruple zeta. A member may never have been made. The check that follows covers only the members that are marked as within it. A check on 9 measured activation energies (of β-hydride elimination from alkyls of B, Al and Ga, and of the decay of SiH4, Si2H6 and GeH4) missed its marks, as only 5 gave a saddle in PBE0. With ωB97M-V added for such saddles, 9 of the same cases give one, and ωB97M-V is off by a mean of 10 kJ/mol (6.3%), and most on Si2H6, whose saddle lies under its products. Its changes between like molecules are 83% off, and too few are clear for a verdict. Any complex of the two reactants isn't calculated here. Where a Lewis acid meets a base such as NH3 or H2O, the barrier from their complex can be higher by 100 kJ/mol or more."], "members": [{"member": "HF, which leaves F on the centre and gives H–tBu", "note": "The saddle lies below the separate reactants, which first bind to each other.", "ωB97M-V": -31.1, "PBE0-D3(BJ)": -31.1, "r²SCAN-D4": -41.8, "ωB97M(2)": -25.1, "CCSD(T)": -23.3}, {"member": "NH3, which leaves NH2 on the centre and gives H–tBu", "ωB97M-V": 6.5, "PBE0-D3(BJ)": -4.2, "r²SCAN-D4": -12.6, "ωB97M(2)": 11.0, "CCSD(T)": 9.0}, {"member": "H2O, which leaves OH on the centre and gives H–tBu", "note": "The saddle lies below the separate reactants, which first bind to each other.", "ωB97M-V": -20.4, "PBE0-D3(BJ)": -26.1, "r²SCAN-D4": -38.1, "ωB97M(2)": -15.1, "CCSD(T)": -15.7}], "agreement": {"margin": 4.0, "all methods": {"on_each_member's_sign": {"agree": 2, "disagree": 1}, "on_each_pair's_order": {"agree": 2, "disagree": 0, "too_close_to_tell": 1}}, "PBE0-D3(BJ) against ωB97M-V": {"on_each_member's_sign": {"agree": 2, "disagree": 1}, "on_each_pair's_order": {"agree": 3, "disagree": 0}, "mean_difference": -5.47, "mean_absolute_difference_as_percent_of_the_mean_size": 28.3, "mean_absolute_difference_in_changes_between_members_as_percent_of_their_mean_size": 28.5}, "r²SCAN-D4 against ωB97M-V": {"on_each_member's_sign": {"agree": 2, "disagree": 1}, "on_each_pair's_order": {"agree": 2, "disagree": 0, "too_close_to_tell": 1}, "mean_difference": -15.8, "mean_absolute_difference_as_percent_of_the_mean_size": 81.9, "mean_absolute_difference_in_changes_between_members_as_percent_of_their_mean_size": 22.3}, "ωB97M(2) against ωB97M-V": {"on_each_member's_sign": {"agree": 3, "disagree": 0}, "on_each_pair's_order": {"agree": 3, "disagree": 0}, "mean_difference": 5.27, "mean_absolute_difference_as_percent_of_the_mean_size": 27.2, "mean_absolute_difference_in_changes_between_members_as_percent_of_their_mean_size": 4.0}, "CCSD(T) against ωB97M-V": {"on_each_member's_sign": {"agree": 3, "disagree": 0}, "on_each_pair's_order": {"agree": 3, "disagree": 0}, "mean_difference": 5.0, "mean_absolute_difference_as_percent_of_the_mean_size": 25.9, "mean_absolute_difference_in_changes_between_members_as_percent_of_their_mean_size": 14.1}}}]}